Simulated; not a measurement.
{"formula": "C4H4N6S2", "space_group": "C2/c", "property": "orbital make-up of the electronic states", "method": {"name": "r²SCAN+rVV10, with Löwdin's projections of the states", "program": "our DFT code", "known_error": "In our tests on 61 crystals, our DFT code and VASP agreed within 0.05 eV on a centre and 1 point on a share nine times in ten, but another choice of orbitals often changes a share by 10 to 60% of itself, and typically moves a centre by 0.1 eV, or by 0.3 for an early metal's d and 0.7 for a metal's p."}, "notes": ["Our DFT code projects the states on free atoms' orbitals, made orthogonal by Löwdin's method, and our own script averages over energy, so counts and shares are approximate.", "A shell's centre is the mean energy of the middle 80% of its filled states, over all its element's atoms, and its marks are the means around their 10% and 90% points. Its count includes its share of the bonds, so a formally empty shell has one too.", "Energies are from the valence-band top, and states are counted down to −12 eV. A shell may have gaps between its marks, so its centre is a mean and needn't be a level. Weight in a distant band can pull a mark far out, and the centre too.", "The shares of the highest filled and the lowest empty state are means over any states that are degenerate with them. Those within 0.3 eV can differ, since a flatter band nearby can outweigh that state.", "The rest of the states lies in shells that aren't named, such as most elements' outer s, or in no orbital, as between the atoms.", "The remaining notes are on the crystal's structure and ground state.", "In a crystal of molecules, the gap in r²SCAN+rVV10 was typically 35 to 45% narrower than by G₀W₀ in our tests."], "caution": "Some of these results are doubtful; see the notes after them.", "values": {"filled_shells": {"C 2p": {"electrons_per_atom": 2.3, "centre_eV": -4.89, "lower_mark_eV": -9.4, "upper_mark_eV": -0.7}, "H 1s": {"electrons_per_atom": 0.6, "centre_eV": -7.23, "lower_mark_eV": -10.5, "upper_mark_eV": -4.1}, "N 2p": {"electrons_per_atom": 3.5, "centre_eV": -4.21, "lower_mark_eV": -9.6, "upper_mark_eV": -1.0}, "S 3p": {"electrons_per_atom": 3.9, "centre_eV": -2.11, "lower_mark_eV": -6.1, "upper_mark_eV": -0.1}}, "shares_within_0.3_eV_of_the_valence_band_top_percent": {"S 3p": 72, "N 2p": 13, "C 2p": 10, "the rest": 5}, "shares_within_0.3_eV_of_the_conduction_band_bottom_percent": {"S 3p": 49, "N 2p": 30, "C 2p": 9, "the rest": 12}, "shares_of_the_highest_filled_state_percent": {"S 3p": 74, "N 2p": 12, "C 2p": 10, "the rest": 4}, "shares_of_the_lowest_empty_state_percent": {"S 3p": 52, "N 2p": 26, "C 2p": 10, "the rest": 12}}, "structure": {"cell": {"a": 13.663, "b": 6.268, "c": 9.901, "beta": 122.06}, "sites": [["C", "8f", 0.1123, 0.2254, 0.46], ["C", "8f", 0.1428, 0.0802, 0.0636], ["H", "8f", 0.1345, 0.0369, 0.7626], ["H", "8f", 0.1566, 0.2488, 0.089], ["N", "8f", 0.1131, 0.2579, 0.5929], ["N", "8f", 0.1311, 0.0183, 0.4373], ["N", "8f", 0.1324, 0.061, 0.6566], ["S", "8f", 0.0894, 0.4285, 0.3248]], "relaxed_in": "r²SCAN+rVV10", "starting_structure": "a measured one from the Crystallography Open Database"}, "ground_state": {"method": "r²SCAN+rVV10", "program": "our DFT code", "energy_above_hull_meV_per_atom": 221, "magnetic_order": "none"}, "notes_on_the_results": {"notes": ["What a shell has below the lowest energy that is counted, as in the 2s bands of N, O and F, is left out, so its count can be short. That limit may run through a band here, so the marks and centres of H 1s may depend on it."]}, "run_times": {"this_property": ["Our DFT code, r²SCAN+rVV10 single point with density of states (32 atoms, 5×5×5 k-mesh, 11×11×11 k-mesh for the density of states): 81 s on 16 vCPUs (AMD EPYC)."]}}